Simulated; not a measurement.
{"formula": "ZnCoF5", "space_group": "P2_1/c", "property": "magnetic ground state among collinear orders", "method": {"name": "r²SCAN+U (U = 2.3 eV on Co)", "program": "dft", "known_error": "On oxides and halides with a U in our tests, it told rightly whether a magnet has a net moment or is an antiferromagnet in 158 of 184, missed measured ordered moments by 0.3 μB on average, and gave an order to 10 of 11 that really have none. Its competing phases and elements may have used any of our builds. Put on one zero, their energies agreed within 0.13 meV per atom in nine of ten, but about one magnetic run in fifty ended in another state."}, "notes": ["The moments are spins alone, and a site's is that within a sphere whose radius is about 0.4 of its atom's shortest bond.", "A label such as F1 counts that element's sites, in the structure's order.", "In our tests on five chlorides and bromides, the gap in r²SCAN with a U was up to 1.5 eV too narrow. We have tested no fluoride, whose gap may be several eV too narrow."], "caution": "Some of these results are doubtful; see the notes after them.", "structure": {"cell": {"a": 5.034, "b": 9.684, "c": 7.316, "beta": 111.18}, "sites": [["Zn", "4e", -0.0208, -0.0094, 0.2222], ["Co", "4e", 0.4211, 0.2484, 0.0871], ["F", "4e", 0.0976, 0.1183, 0.0427], ["F", "4e", 0.2338, 0.6522, 0.861], ["F", "4e", 0.1832, 0.109, 0.4637], ["F", "4e", 0.3612, 0.5944, 0.2999], ["F", "4e", 0.3886, 0.1814, 0.8276]], "relaxed_in": "r²SCAN+U (U = 2.3 eV on Co)", "starting_structure": "a calculated one from the Alexandria database"}, "values": {"magnetic_order": "antiferromagnetic", "kind_of_order_is_decided_in_this_method": true, "net_moment_μB_per_formula_unit": 0.0, "site_moments_μB": {"Co": [3.1, -3.1], "F1": [0.06, -0.06], "F2": [0.09, -0.09], "F3": [0.15, -0.15], "F4": [0.13, -0.13]}, "list_of_orders": [{"order": "the ground state's order (spins opposed in all of the Co–Co pairs at 3.65 Å, none at 5.02 Å, all at 5.04 Å and all at 5.13 Å)", "energy_meV_per_magnetic_atom": -30}, {"order": "spins opposed in all of the Co–Co pairs at 3.65 Å, all at 5.02 Å, none at 5.04 Å and all at 5.13 Å", "energy_meV_per_magnetic_atom": -28}, {"order": "spins opposed in all of the Co–Co pairs at 3.65 Å, none at 5.02 Å, all at 5.04 Å and none at 5.13 Å", "energy_meV_per_magnetic_atom": -27}, {"order": "spins opposed in all of the Co–Co pairs at 3.65 Å, all at 5.02 Å, none at 5.04 Å and none at 5.13 Å", "energy_meV_per_magnetic_atom": -26}, {"order": "parallel spins", "energy_meV_per_magnetic_atom": 0}]}, "ground_state": {"method": "r²SCAN+U", "program": "dft", "energy_above_hull_meV_per_atom": 40}, "notes_on_the_results": {"notes": ["By their coarse meshes of k-points, the list's energies can be several meV off.", "Another structure of this formula, one from the Materials Project in space group P-1, lies 7 meV per atom below the crystal.", "Spins are opposed in all of the Co–Co pairs at 3.66 Å and in half at 5.04 Å. The spins form alternating (111) layers, 1.6 Å apart.", "This is the lowest state found from 16 collinear starts. The list's distances and energies, per Co, are from rougher runs with fewer k-points, on the structure relaxed from parallel spins. With the two compared states relaxed and with the full k-points, this state lies 32 meV per Co below parallel spins. The list leaves out further states, from −17.6 up.", "The electrons with a U may settle in several states, and this is the lowest that a search found in this cell."]}}